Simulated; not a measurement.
{"formula": "SmZnTl", "space_group": "P6_3/mmc", "property": "orbital make-up of the electronic states", "method": {"name": "r²SCAN, with Löwdin's projections of the states", "program": "our DFT code", "known_error": "In our tests on 61 crystals, our DFT code and VASP agreed within 0.05 eV on a centre and 1 point on a share nine times in ten, but another choice of orbitals often changes a share by 10 to 60% of itself, and typically moves a centre by 0.1 eV, or by 0.3 for an early metal's d and 0.7 for a metal's p."}, "notes": ["Our DFT code projects the states on free atoms' orbitals, made orthogonal by Löwdin's method, and our own script averages over energy, so counts and shares are approximate.", "A shell's centre is the mean energy of the middle 80% of its filled states, over all its element's atoms, and its marks are the means around their 10% and 90% points. Its count includes its share of the bonds, so a formally empty shell has one too.", "In our tests against measurement (in arXiv:1505.05245 and arXiv:2007.11150), r²SCAN put the d states of Zn and Cd 1.6 to 3.2 eV too high.", "Energies are from the Fermi level, and states are counted down to −17 eV. A shell may have gaps between its marks, so its centre is a mean and needn't be a level. Weight in a distant band can pull a mark far out, and the centre too.", "Densities of states are of both spins, and are converged to about 5%, except beside narrow peaks and in dips. Those at the Fermi level are averaged over about 0.1 eV, so beside a steep edge they take in its tail.", "The rest of the states lies in shells that aren't named, such as most elements' outer s, or in no orbital, as between the atoms. Most metals' empty p shells aren't projected on, so their neighbours' counts and shares take in part of that weight.", "The d shell of Sm is wide enough to take in part of the neighbours' states, so its weight in the filled states and at the Fermi level can be too high.", "These states are calculated without spin–orbit coupling, which would split Tl 6p.", "The remaining notes are on the crystal's structure and ground state.", "A real form can lie above another if it is made at high pressure or temperature. DFT can also misrank two forms, as r²SCAN puts rutile above anatase, and hcp Co above bcc.", "Sm is calculated as trivalent, with its 4f electrons held in the core, so their moment and levels are left out. Its PAW file is pslibrary's, regenerated with an added f projector that was set by agreement with VASP.", "The ground state's values with spin–orbit coupling are our DFT code's without it, plus the changes that VASP finds in r²SCAN, since our DFT code can't add it with our PAW files that hold 4f electrons in the core."], "values": {"filled_shells": {"Sm 5d": {"electrons_per_atom": 2.3, "centre_eV": -1.96, "lower_mark_eV": -6.8, "upper_mark_eV": -0.2}, "Zn 3d": {"electrons_per_atom": 10.0, "centre_eV": -7.45, "lower_mark_eV": -7.8, "upper_mark_eV": -7.2}, "Tl 6s": {"electrons_per_atom": 1.4, "centre_eV": -7.21, "lower_mark_eV": -8.5, "upper_mark_eV": -3.5}, "Tl 6p": {"electrons_per_atom": 2.9, "centre_eV": -2.0, "lower_mark_eV": -5.1, "upper_mark_eV": -0.5}}, "states_at_the_fermi_level_per_eV_per_atom": 0.42, "mean_states_per_eV_per_atom_in_ranges_from_the_fermi_level": {"−1.5 to 0 eV": 0.62, "−0.3 to 0 eV": 0.62, "0 to 0.3 eV": 0.32, "0 to 1.5 eV": 0.42}, "shares_at_the_fermi_level_percent": {"Sm 5d": 73, "Tl 6p": 18, "Zn 3d": 1, "the rest": 8}, "states_at_the_fermi_level_per_eV_per_atom_of_its_element": {"Sm 5d": 0.93, "Zn 3d": 0.011, "Tl 6s": 0.006, "Tl 6p": 0.22}}, "structure": {"cell": {"a": 4.667, "c": 7.591}, "sites": [["Sm", "2a", 0, 0, 0], ["Zn", "2c", "1/3", "2/3", 0.25], ["Tl", "2d", "1/3", "2/3", 0.75]], "relaxed_in": "r²SCAN", "starting_structure": "a calculated one from the Materials Project"}, "ground_state": {"method": "r²SCAN", "program": "our DFT code", "energy_above_hull_meV_per_atom": 48, "magnetic_order_without_4f_moments": "none"}, "notes_on_the_results": {"notes": ["Within 1.5 eV of the Fermi level the density of states, per eV and atom and averaged over about 0.1 eV, is highest (0.73) at −0.25 eV. It stays above half of that from −2.03 to +0.08 eV, which reaches beyond those 1.5 eV. Within 1.5 eV of the Fermi level it is lowest (0.29) at +0.15 eV.", "The remaining notes are on the crystal's structure and ground state.", "The crystal lies 48 meV per atom above another structure of this formula, one from OQMD in space group P6_3mc."]}, "run_times": {"this_property": ["Our DFT code, r²SCAN single point with density of states (6 atoms, 405 k-points, 2,304-point k-mesh for the density of states): 24 s on 4 vCPUs (AMD EPYC)."]}}